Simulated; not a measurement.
{"formula": "Ta2Mo2O11", "space_group": "R-3m", "property": "Bader charges", "method": {"name": "r²SCAN+rVV10, with Bader's analysis of the density", "program": "our DFT code", "known_error": "In our tests on over 100 crystals, our DFT code's and VASP's mean charges of an element differed by 0.01 e in the median, and by about 0.3 e at most, in perchlorates, where our DFT code's match a calculation with all the electrons."}, "notes": ["Sites are numbered by element in the order of the structure's list, and are given only where an element's atoms differ by 0.05 e or more.", "A Bader charge is not an oxidation state: in a salt it's usually smaller, and in an alloy it also counts how the atoms share the space.", "Our own script averages the atoms' charges, and gives any maximum of the density on a bond between two like atoms of a non-metal or metalloid to those atoms.", "The values leave out spin–orbit coupling.", "The remaining notes are on the crystal's structure and ground state.", "In a wide-gap oxide of Ti, V, Nb, Ta, Mo or W, the gap in r²SCAN+rVV10 is typically 0 to 15% below the measured edge of absorption, by our tests.", "With spin–orbit coupling a gap in r²SCAN+rVV10 is usually too narrow, so it needn't be nearer the real one than the gap without."], "structure": {"cell": {"a": 5.639, "c": 24.921}, "sites": [["Ta", "6c", 0, 0, 0.127], ["Mo", "6c", 0, 0, 0.3842], ["O", "6c", 0, 0, 0.3159], ["O", "9d", 0.5, 0, 0.5], ["O", "18h", 0.1615, 0.8385, 0.0751]], "relaxed_in": "r²SCAN+rVV10", "starting_structure": "a calculated one from the Materials Project"}, "values": {"mean_charges_e": {"Ta": 3.11, "Mo": 2.78, "O": -1.07}, "charges_of_unlike_sites_e": {"O1": -0.87, "O2": -1.18, "O3": -1.08}, "mean_basin_volumes_Å3": {"Ta": 9.1, "Mo": 10.9, "O": 16.8}}, "ground_state": {"method": "r²SCAN+rVV10", "program": "our DFT code", "energy_above_hull_meV_per_atom": 16, "magnetic_order": "none"}, "run_times": {"this_property": ["Our DFT code, r²SCAN+rVV10 single point with Bader charges (15 atoms, 196 k-points): 24 s on 4 vCPUs (AMD EPYC)."]}}